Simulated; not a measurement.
{"subject": "Diffusion of Al in place of Si, with one Si vacancy, along the Σ5 (210)[001] symmetric tilt boundary of NiSi2 (fluorite)", "series": ["Vacancies, alone or with a guest, diffusing along the Σ5 (210)[001] symmetric tilt boundary of NiSi2 (fluorite), in which the moving element changes", "Diffusion of Al in place of Si, with one Si vacancy, along grain boundaries of NiSi2 (fluorite), in which the boundary changes"], "method": "Plane-wave PAW r²SCAN, at a cutoff of 480 eV, with no spin–orbit coupling, zero-point energy, tunnelling or entropy. The periodic cell has 252 sites and one defect, 10.8 Å from its images. Its size is fixed, as are the atoms at its second boundary, 12.9 Å away. The perfect crystal's cell has 96 sites, and meshes that are about as dense. A learned potential proposed the defect's forms and the hops between them, some of several atoms at once, within about 4.5 Å of the boundary. An optimiser of ours then relaxed on r²SCAN's forces the forms that might be lowest, and the forms and saddles of the lowest routes, aiming at 0.03 eV/Å, on 3 k-points and with a Gaussian smearing of 0.25 eV. Those runs had no spin. It passed by those of the host's hops that the potential, corrected by the case's DFT results, put about 0.3 eV or more under their route's top. Hops in which atoms pass from site to site in a ring round the cell, or that take an antisite about half its width from the rest of the defect, were left out. Each relaxed hop was traced from end to end, in steps that move no atom by more than about 1 Å, so a short one may have no points but its ends and its top. No frequencies were calculated. Each energy is a single point on 19 k-points, with a search for lower electronic states, extrapolated from a smearing of 0.15 eV. There the program solves a few k-points and interpolates to the rest, and the search's trials take a coarser mesh. The other methods are such single points on r²SCAN's deciding structures, on 19 k-points, scaled to their own volume of NiSi2: PBEsol (360 eV, lengths × 1.0007) and RPBE (360 eV, lengths × 1.0174). Lengths, charges and moments are r²SCAN's. A route is a chain of hops that carries Al on without end, at least partly along the named direction, and its migration barrier is its highest point over that defect's lowest form. A guest and its vacancy or extra atom travel together, within about half the cell's width, so routes on which they part are left out. Of the host's atoms only Si was sent from site to site, so forms and routes with antisites weren't sought, though any that turned up count. They could raise or lower the barrier. Each migration barrier counts from the lowest state in its own cell, so where the boundary binds the mover it can have a higher one than the crystal and still carry more.", "known_errors": "In random cases without a gap, a second search, twice as hard and on another potential, changed the easiest direction's value by 0.03 eV on average (2% of the mean value), and by over 0.1 eV in 4 of 32, and the other direction's by 0.02 eV on average (1% of the mean value), and by over 0.1 eV in 3 of 32. In tests, mostly of metals' grain boundaries, a new search in a cell of about twice the area changed the easiest direction's value by 0.15 eV on average (8% of the mean value), and by over 0.1 eV in 7 of 12, and the other direction's by 0.13 eV on average (6% of the mean value), and by over 0.1 eV in 3 of 11. One ordered boundary or interface at 0 K isn't a real one, which is more disordered and has many routes. ", "lab_check": "Too few measurements could be compared to pass or fail our migration barriers in conducting compounds. The mean error of r²SCAN was 1.56 eV for 3 loosely measured activation energies of guests in films of TiN (205% of their size, with all of ours too high). Such measurements disagree widely, and a film may have open gaps between its grains.", "clean_boundary": {"method": "r²SCAN", "crystal": "fluorite", "sigma": 5, "disorientation_deg": 36.87, "energy_J_m2": 0.953, "excess_volume_A": 0.22, "roomiest_hole_radius_A": 2.45, "roomiest_hole_radius_in_the_bulk_A": 2.33, "repeat_in_coincidence_cells": 2, "found_by": "A search of 6,243 trials on interatomic potentials, ranked by the learned PET-MAD, varied the grains' slide, the boundary's number of atoms and its repeat, at the crystal's composition. r²SCAN relaxed the lowest candidates, and this is the lowest of those that ended soundly, or the simplest that ties with it. Another form lies within 3% of its energy.", "parted_faces": "That work of separation is to the faces that its cut leaves. "}, "in_the_perfect_crystal": [{"defect": "Al in place of Si, with one Si vacancy", "searched": {"PET-MAD": {"starts": 105, "forms": 8, "paths": 13}, "r²SCAN": {"forms": 5, "paths": 2}}, "forms": [{"form": "A", "Al": {"neighbours_A": {"Ni": [2.39, 2.39, 2.39, 2.41], "Si": [2.68, 2.68, 2.68, 2.69, 2.69, 2.69]}, "next_atom_beyond_those_A": 3.8, "Voronoi_volume_A3": 14.4, "from_the_nearest_Si_site_A": 0.01, "Bader_charge_e": 2.2}, "emptiest_Si_site_before_it_was_emptied": {"neighbours_A": {"Ni": [2.33, 2.33, 2.33, 2.33], "Si": [2.69, 2.69, 2.69, 2.69, 2.69, 2.69]}, "next_atom_beyond_those_A": 3.81, "Voronoi_volume_A3": 14.0}, "nearest_atom_to_that_site_now_A": 2.43, "Al_to_that_A": 4.65, "over_the_lowest_form_eV": {"r²SCAN": 0.0}}, {"form": "B", "Al": {"neighbours_A": {"Ni": [2.39, 2.39, 2.39, 2.4], "Si": [2.68, 2.68, 2.68, 2.68, 2.69, 2.69]}, "next_atom_beyond_those_A": 3.81, "Voronoi_volume_A3": 14.4, "from_the_nearest_Si_site_A": 0.0, "Bader_charge_e": 2.2}, "emptiest_Si_site_before_it_was_emptied": {"neighbours_A": {"Ni": [2.33, 2.33, 2.33, 2.33], "Si": [2.69, 2.69, 2.69, 2.69, 2.69, 2.69]}, "next_atom_beyond_those_A": 3.81, "Voronoi_volume_A3": 14.0}, "nearest_atom_to_that_site_now_A": 2.43, "Al_to_that_A": 6.02, "over_the_lowest_form_eV": {"r²SCAN": 0.02}}, {"form": "C", "Al": {"neighbours_A": {"Ni": [2.39, 2.39, 2.39, 2.39], "Si": [2.68, 2.68, 2.68, 2.68, 2.76, 2.76]}, "next_atom_beyond_those_A": 3.81, "Voronoi_volume_A3": 14.6, "from_the_nearest_Si_site_A": 0.0, "Bader_charge_e": 2.18}, "emptiest_Si_site_before_it_was_emptied": {"neighbours_A": {"Ni": [2.33, 2.33, 2.33, 2.33], "Si": [2.69, 2.69, 2.69, 2.69, 2.69, 2.69]}, "next_atom_beyond_those_A": 3.81, "Voronoi_volume_A3": 14.0}, "nearest_atom_to_that_site_now_A": 2.42, "Al_to_that_A": 5.39, "over_the_lowest_form_eV": {"r²SCAN": 0.06}}, {"form": "D", "Al": {"neighbours_A": {"Ni": [2.36, 2.4, 2.4, 2.41], "Si": [2.67, 2.68, 2.68, 2.69, 2.69, 2.69]}, "next_atom_beyond_those_A": 3.8, "Voronoi_volume_A3": 14.4, "from_the_nearest_Si_site_A": 0.02, "Bader_charge_e": 2.2}, "emptiest_Si_site_before_it_was_emptied": {"neighbours_A": {"Ni": [2.33, 2.33, 2.33, 2.33], "Si": [2.69, 2.69, 2.69, 2.69, 2.69, 2.69]}, "next_atom_beyond_those_A": 3.81, "Voronoi_volume_A3": 14.0}, "nearest_atom_to_that_site_now_A": 2.41, "Al_to_that_A": 3.79, "over_the_lowest_form_eV": {"r²SCAN": 0.07}}, {"form": "E", "Al": {"neighbours_A": {"Ni": [2.38, 2.38, 2.46, 2.47], "Si": [2.67, 2.68, 2.68, 2.68, 2.8]}, "next_atom_beyond_those_A": 3.64, "Voronoi_volume_A3": 16.0, "from_the_nearest_Si_site_A": 0.13, "Bader_charge_e": 2.09}, "emptiest_Si_site_before_it_was_emptied": {"neighbours_A": {"Ni": [2.33, 2.33, 2.33, 2.33], "Si": [2.69, 2.69, 2.69, 2.69, 2.69, 2.69]}, "next_atom_beyond_those_A": 3.81, "Voronoi_volume_A3": 14.0}, "nearest_atom_to_that_site_now_A": 2.43, "Al_to_that_A": 2.56, "over_the_lowest_form_eV": {"r²SCAN": 0.26}}], "main_hops": [{"hop": 1, "between_forms": ["E", "E"], "atoms_that_move_A": [["Al", 2.44]], "Al_at_the_top": {"neighbours_A": {"Ni": [2.19, 2.19]}, "next_atom_beyond_those_A": 2.96, "Voronoi_volume_A3": 17.9, "Bader_charge_e": 1.92}, "top_over_its_two_ends_eV": {"r²SCAN": [0.98, 0.98]}, "top_over_the_lowest_form_eV": {"r²SCAN": 1.24}}, {"hop": 2, "between_forms": ["D", "E"], "atoms_that_move_A": [["Si", 2.5]], "Si_at_the_top": {"neighbours_A": {"Ni": [2.12, 2.14]}, "next_atom_beyond_those_A": 2.78, "Voronoi_volume_A3": 17.6, "Bader_charge_e": 0.6}, "top_over_its_two_ends_eV": {"r²SCAN": [1.38, 1.18]}, "top_over_the_lowest_form_eV": {"r²SCAN": 1.44}}], "lowest_route_in_any_direction": {"hops_in_a_repeat": 10, "repeat_A": 5.38, "highest_hop": 2, "migration_barrier_eV": {"r²SCAN": 1.44, "PBEsol": 1.31, "RPBE": 1.26}}}], "at_the_boundary": [{"defect": "Al in place of Si, with one Si vacancy", "searched": {"PET-MAD": {"starts": 643, "forms": 421, "paths": 733}, "r²SCAN": {"forms": 49, "paths": 40, "further_tops_looked_at": 16}}, "forms": [{"form": "A", "Al": {"height_A": 2.32, "neighbours_A": {"Ni": [2.37, 2.41, 2.41, 2.68], "Si": [2.56, 2.6, 2.65, 2.74, 2.75, 2.76]}, "next_atom_beyond_those_A": 3.67, "Voronoi_volume_A3": 14.6, "from_the_nearest_Si_site_A": 0.03, "Bader_charge_e": 2.13}, "emptiest_Si_site_before_it_was_emptied": {"height_A": 0.16, "neighbours_A": {"Ni": [2.28, 2.33, 2.39], "Si": [2.48, 2.56, 2.58, 2.59, 2.63, 2.89]}, "next_atom_beyond_those_A": 3.53, "Voronoi_volume_A3": 14.2}, "nearest_atom_to_that_site_now_A": 2.35, "Al_to_that_A": 3.81, "over_the_lowest_form_eV": {"r²SCAN": 0.0}}, {"form": "B", "Al": {"height_A": 1.9, "neighbours_A": {"Ni": [2.34, 2.42, 2.47, 2.59], "Si": [2.52, 2.58, 2.64, 2.75, 2.8, 2.82]}, "next_atom_beyond_those_A": 3.76, "Voronoi_volume_A3": 14.6, "from_the_nearest_Si_site_A": 0.08, "Bader_charge_e": 2.14}, "emptiest_Si_site_before_it_was_emptied": {"height_A": 0.16, "neighbours_A": {"Ni": [2.28, 2.33, 2.39], "Si": [2.48, 2.56, 2.58, 2.59, 2.63, 2.89]}, "next_atom_beyond_those_A": 3.53, "Voronoi_volume_A3": 14.2}, "nearest_atom_to_that_site_now_A": 2.37, "Al_to_that_A": 3.48, "over_the_lowest_form_eV": {"r²SCAN": 0.03}}, {"form": "C", "Al": {"height_A": 2.18, "neighbours_A": {"Ni": [2.37, 2.47, 2.55, 2.56], "Si": [2.56, 2.65, 2.72, 2.74, 2.88]}, "next_atom_beyond_those_A": 3.5, "Voronoi_volume_A3": 16.7, "from_the_nearest_Si_site_A": 0.24, "Bader_charge_e": 2.0}, "emptiest_Si_site_before_it_was_emptied": {"height_A": 0.16, "neighbours_A": {"Ni": [2.28, 2.33, 2.39], "Si": [2.48, 2.56, 2.58, 2.59, 2.63, 2.89]}, "next_atom_beyond_those_A": 3.53, "Voronoi_volume_A3": 14.2}, "nearest_atom_to_that_site_now_A": 2.34, "Al_to_that_A": 2.35, "over_the_lowest_form_eV": {"r²SCAN": 0.08}}, {"form": "D", "Al": {"height_A": 0.03, "neighbours_A": {"Ni": [2.34, 2.45, 2.48], "Si": [2.49, 2.56, 2.61, 2.69, 2.91]}, "next_atom_beyond_those_A": 3.32, "Voronoi_volume_A3": 16.3, "from_the_nearest_Si_site_A": 0.14, "Bader_charge_e": 1.99}, "emptiest_Si_site_before_it_was_emptied": {"height_A": 1.02, "neighbours_A": {"Ni": [2.29, 2.31, 2.47], "Si": [2.35, 2.47, 2.63, 2.66]}, "next_atom_beyond_those_A": 3.04, "Voronoi_volume_A3": 15.1}, "nearest_atom_to_that_site_now_A": 2.22, "Al_to_that_A": 3.53, "host_atoms_well_off_their_sites": 1, "over_the_lowest_form_eV": {"r²SCAN": 0.61}}, {"form": "E", "Al": {"height_A": 0.97, "neighbours_A": {"Ni": [2.35, 2.42, 2.5], "Si": [2.43, 2.52, 2.59, 2.65, 2.68, 2.82]}, "next_atom_beyond_those_A": 3.58, "Voronoi_volume_A3": 14.6, "from_the_nearest_Si_site_A": 0.16, "Bader_charge_e": 2.08}, "emptiest_Si_site_before_it_was_emptied": {"height_A": 1.93, "neighbours_A": {"Ni": [2.29, 2.32, 2.4, 2.76], "Si": [2.52, 2.59, 2.71, 2.79, 2.91]}, "next_atom_beyond_those_A": 3.21, "Voronoi_volume_A3": 15.3}, "nearest_atom_to_that_site_now_A": 2.34, "Al_to_that_A": 3.46, "host_atoms_well_off_their_sites": 2, "over_the_lowest_form_eV": {"r²SCAN": 0.77}}, {"form": "F", "Al": {"height_A": 1.04, "neighbours_A": {"Ni": [2.41, 2.44, 2.59], "Si": [2.46, 2.46, 2.69, 2.72]}, "next_atom_beyond_those_A": 3.18, "Voronoi_volume_A3": 17.0, "from_the_nearest_Si_site_A": 0.18, "Bader_charge_e": 1.91}, "emptiest_Si_site_before_it_was_emptied": {"height_A": 1.93, "neighbours_A": {"Ni": [2.29, 2.32, 2.4, 2.76], "Si": [2.52, 2.59, 2.71, 2.79, 2.91]}, "next_atom_beyond_those_A": 3.21, "Voronoi_volume_A3": 15.3}, "nearest_atom_to_that_site_now_A": 2.31, "Al_to_that_A": 3.19, "over_the_lowest_form_eV": {"r²SCAN": 0.81}}, {"form": "G", "Al": {"height_A": 0.98, "neighbours_A": {"Ni": [2.34, 2.41, 2.59], "Si": [2.41, 2.53, 2.64, 2.64, 2.92]}, "next_atom_beyond_those_A": 3.3, "Voronoi_volume_A3": 16.0, "from_the_nearest_Si_site_A": 0.15, "Bader_charge_e": 1.98}, "emptiest_Si_site_before_it_was_emptied": {"height_A": 0.1, "neighbours_A": {"Ni": [2.27, 2.33, 2.35], "Si": [2.49, 2.56, 2.6, 2.61, 2.64, 2.89]}, "next_atom_beyond_those_A": 3.47, "Voronoi_volume_A3": 14.2}, "nearest_atom_to_that_site_now_A": 2.33, "Al_to_that_A": 3.64, "over_the_lowest_form_eV": {"r²SCAN": 0.85}}], "main_hops": [{"hop": 1, "between_forms": ["one that isn't listed", "one that isn't listed"], "atoms_that_move_A": [["Si", 2.25]], "Si_at_the_top": {"height_A": 1.66, "neighbours_A": {"Ni": [2.29, 2.4], "Si": [2.46], "Al": [2.56]}, "next_atom_beyond_those_A": 2.85, "Voronoi_volume_A3": 17.9, "Bader_charge_e": -0.02}, "top_over_the_lowest_form_eV": {"r²SCAN": 1.31}}, {"hop": 2, "between_forms": ["one that isn't listed", "one that isn't listed"], "atoms_that_move_A": [["Si", 2.32], ["Si", 0.97]], "Si_at_the_top": {"height_A": 0.89, "neighbours_A": {"Ni": [2.2, 2.23]}, "next_atom_beyond_those_A": 2.52, "Voronoi_volume_A3": 16.8, "Bader_charge_e": 0.41}, "top_over_the_lowest_form_eV": {"r²SCAN": 1.33}}, {"hop": 3, "between_forms": ["G", "D"], "atoms_that_move_A": [["Al", 3.61], ["Si", 1.42]], "Al_at_the_top": {"height_A": 1.02, "neighbours_A": {"Ni": [2.32, 2.47, 2.56], "Si": [2.44, 2.59, 2.66, 2.73]}, "next_atom_beyond_those_A": 2.99, "Voronoi_volume_A3": 16.0, "Bader_charge_e": 1.94}, "top_over_its_two_ends_eV": {"r²SCAN": [0.51, 0.75]}, "top_over_the_lowest_form_eV": {"r²SCAN": 1.36}}, {"hop": 4, "between_forms": ["E", "F"], "atoms_that_move_A": [["Si", 2.1], ["Si", 1.34]], "Si_at_the_top": {"height_A": 0.15, "neighbours_A": {"Ni": [2.36], "Si": [2.4, 2.55]}, "next_atom_beyond_those_A": 2.9, "Voronoi_volume_A3": 19.1, "Bader_charge_e": 0.17}, "top_over_its_two_ends_eV": {"r²SCAN": [0.62, 0.58]}, "top_over_the_lowest_form_eV": {"r²SCAN": 1.39}}], "lowest_route_along_[001]": {"hops_in_a_repeat": 25, "repeat_A": {"[001]": 2.69, "[1-20]": 6.02}, "highest_hop": 4, "migration_barrier_eV": {"r²SCAN": 1.39, "PBEsol": 1.18, "RPBE": 1.1}}, "lowest_route_along_[1-20]": {"hops_in_a_repeat": 25, "repeat_A": {"[001]": 2.69, "[1-20]": 6.02}, "highest_hop": 4, "migration_barrier_eV": {"r²SCAN": 1.39, "PBEsol": 1.18, "RPBE": 1.1}}}], "result": {"in the perfect crystal": {"migration_barrier_eV": {"r²SCAN": 1.44, "PBEsol": 1.31, "RPBE": 1.26}}, "along [001]": {"migration_barrier_eV": {"r²SCAN": 1.39, "PBEsol": 1.18, "RPBE": 1.1}}, "along [1-20]": {"migration_barrier_eV": {"r²SCAN": 1.39, "PBEsol": 1.18, "RPBE": 1.1}}, "segregation_energy_eV_negative_if_bound": {"r²SCAN": 0.16, "PBEsol": 0.07, "RPBE": -0.05}, "easiest_top_over_the_lowest_state_in_the_perfect_crystal_eV": {"r²SCAN": 1.55, "PBEsol": 1.25, "RPBE": 1.05}, "easiest_direction_less_the_perfect_crystal_eV": {"r²SCAN": -0.05, "PBEsol": -0.12, "RPBE": -0.16}, "agreement": "In PBEsol and RPBE the migration barrier is lower along the boundary. In r²SCAN the difference is within 0.05 eV of zero. They span 0.11 eV, or 69% of the largest.", "with_the_segregation_energy_counted": {"about": "That difference plus the segregation energy is the change in the activation energy of the flux that this defect carries, while it's dilute and in equilibrium with the perfect crystal. A strongly bound one soon fills its sites, and then gains less. Another defect may carry more.", "easiest_direction_less_the_perfect_crystal_eV": {"r²SCAN": 0.1, "PBEsol": -0.06, "RPBE": -0.21}, "agreement": "The methods disagree on the sign. In PBEsol and RPBE that flux has a lower activation energy along the boundary. In r²SCAN that flux has a higher activation energy along the boundary. They span 0.31 eV, or 148% of the largest."}, "log10_rates": {"about": "The common logarithm of (kT/h) exp(−E/kT), per second, with that migration barrier as E. The prefactor is assumed, and entropies and correlation are left out, so it may be off by a few powers of ten. It's for a defect that is already there.", "at_100_C": {"easiest direction": {"r²SCAN": -5.9, "PBEsol": -3.0, "RPBE": -2.0, "spread": 3.9}, "perfect crystal": {"r²SCAN": -6.6, "PBEsol": -4.8, "RPBE": -4.1, "spread": 2.5}}, "at_400_C": {"easiest direction": {"r²SCAN": 2.7, "PBEsol": 4.3, "RPBE": 4.9, "spread": 2.2}, "perfect crystal": {"r²SCAN": 2.4, "PBEsol": 3.3, "RPBE": 3.7, "spread": 1.3}}}}, "structures": {"of": "Al in place of Si, with one Si vacancy, at the boundary, relaxed in r²SCAN", "cell_A": [[10.7722, 0.0, 0.0], [5.3861, 12.0437, 0.0], [0.0, 0.0, 25.7388]], "boundary_at_z_A": 12.87, "symbols": "Ni Ni Ni Ni Ni Ni Ni Ni Ni Ni Ni Ni Ni Ni Si Si Si Si Si Si Si Si Si Si Si Si Si Si Si Si Si Si Si Si Si Si Si Si Si Si Si Si Ni Ni Ni Ni Ni Ni Ni Ni Ni Ni Ni Ni Ni Ni Ni Ni Ni Ni Ni Ni Ni Ni Ni Ni Ni Ni Ni Ni Ni Ni Ni Ni Ni Ni Ni Ni Ni Ni Ni Ni Ni Ni Ni Ni Ni Ni Ni Ni Ni Ni Ni Ni Ni Ni Ni Ni Ni Ni Ni Ni Ni Ni Ni Ni Ni Ni Ni Ni Ni Ni Si Si Si Si Si Si Si Si Si Si Si Si Si Si Si Si Si Si Si Si Si Si Si Si Si Si Si Si Si Si Si Si Si Si Si Si Si Si Si Si Si Si Si Si Si Si Si Si Si Si Si Si Si Si Si Si Si Si Si Si Si Si Si Si Si Si Si Si Si Si Si Si Si Si Si Si Si Si Si Si Si Si Si Si Si Si Si Si Si Si Si Si Si Si Si Si Si Si Si Si Si Si Si Si Si Si Si Si Si Si Si Si Si Si Si Si Si Si Si Si Si Si Si Si Si Si Si Si Si Si Si Si Si Si Si Si Si Si Al", "lowest_form_A": [[2.7, 5.97, 0.09], [7.93, 6.08, 0.41], [4.0, 7.81, 1.36], [-0.06, 3.63, 1.92], [2.58, 9.78, 1.99], [2.78, 9.78, 24.13], [-0.1, 3.77, 24.14], [10.78, 11.99, 0.09], [16.01, 12.1, 0.41], [12.08, 13.83, 1.36], [8.02, 9.65, 1.92], [10.65, 15.8, 1.99], [10.86, 15.8, 24.13], [7.97, 9.79, 24.14], [1.38, 4.05, 0.1], [4.01, 4.06, 0.12], [-1.51, 4.12, 0.16], [4.1, 9.95, 0.28], [1.2, 1.73, 1.26], [6.46, 7.84, 1.29], [1.62, 7.74, 1.3], [3.99, 5.5, 23.76], [6.82, 5.53, 23.78], [1.36, 5.6, 23.8], [-1.44, 5.64, 23.81], [6.92, 7.82, 24.72], [3.88, 7.79, 24.83], [2.76, 2.06, 25.24], [9.46, 10.07, 0.1], [12.09, 10.08, 0.12], [6.57, 10.14, 0.16], [12.18, 15.97, 0.28], [9.27, 7.75, 1.26], [14.54, 13.86, 1.29], [9.7, 13.76, 1.3], [12.07, 11.52, 23.76], [14.9, 11.56, 23.78], [9.44, 11.62, 23.8], [6.64, 11.66, 23.81], [15.0, 13.84, 24.72], [11.96, 13.81, 24.83], [10.84, 8.08, 25.24], [0.01, 7.23, 3.01], [5.46, 7.24, 3.22], [2.66, 4.87, 4.15], [5.41, 10.86, 4.2], [2.69, 8.41, 5.48], [0.06, 2.38, 5.51], [0.02, 5.99, 6.63], [5.4, 5.96, 6.68], [5.41, 9.59, 7.76], [2.71, 3.6, 7.77], [0.02, 1.09, 9.05], [2.72, 7.14, 9.06], [0.01, 4.76, 10.24], [5.42, 4.72, 10.26], [2.6, 2.24, 11.26], [5.43, 8.3, 11.23], [2.69, 6.04, 12.94], [-2.47, 6.0, 13.21], [1.37, 4.22, 14.24], [5.4, 8.52, 14.8], [2.8, 2.23, 14.86], [5.41, 4.77, 15.89], [-0.09, 4.8, 16.09], [2.68, 7.18, 17.1], [-0.02, 1.17, 17.04], [2.7, 3.64, 18.35], [5.32, 9.66, 18.36], [5.37, 6.05, 19.5], [-0.02, 6.07, 19.56], [-0.02, 2.44, 20.62], [2.68, 8.44, 20.66], [5.38, 10.95, 21.9], [2.68, 4.9, 21.94], [5.38, 7.29, 23.11], [-0.04, 7.33, 23.14], [8.09, 13.25, 3.02], [13.54, 13.26, 3.22], [10.74, 10.89, 4.14], [13.49, 16.88, 4.2], [10.76, 14.43, 5.49], [8.14, 8.4, 5.5], [8.1, 12.02, 6.64], [13.47, 11.99, 6.67], [13.49, 15.61, 7.76], [10.79, 9.63, 7.77], [8.12, 7.12, 9.04], [10.78, 13.17, 9.08], [8.09, 10.76, 10.24], [13.49, 10.75, 10.26], [10.74, 8.28, 11.25], [13.57, 14.3, 11.26], [10.74, 12.08, 12.97], [5.5, 12.05, 13.2], [9.4, 10.17, 14.19], [13.5, 14.45, 14.78], [10.93, 8.27, 14.88], [13.43, 10.86, 15.88], [8.02, 10.82, 16.08], [10.79, 13.19, 17.01], [8.06, 7.2, 17.05], [10.77, 9.66, 18.36], [13.41, 15.67, 18.37], [13.44, 12.07, 19.5], [8.07, 12.1, 19.54], [8.05, 8.47, 20.62], [10.75, 14.46, 20.63], [13.45, 16.96, 21.91], [10.75, 10.92, 21.95], [13.46, 13.31, 23.11], [8.04, 13.35, 23.14], [3.99, 5.64, 2.29], [1.37, 5.44, 2.31], [-1.4, 5.47, 2.36], [6.72, 5.47, 2.42], [4.02, 9.02, 3.6], [1.34, 3.01, 3.65], [4.01, 3.03, 3.7], [-1.32, 3.02, 3.74], [1.33, 6.63, 4.83], [-1.31, 6.61, 4.84], [4.04, 6.6, 4.88], [6.77, 6.6, 4.91], [4.03, 4.22, 6.0], [4.05, 10.21, 6.0], [1.38, 4.22, 6.0], [-1.32, 4.2, 6.01], [6.76, 7.76, 7.26], [1.38, 1.75, 7.28], [4.05, 7.77, 7.27], [1.36, 7.79, 7.28], [-1.32, 5.36, 8.43], [1.35, 5.38, 8.44], [6.74, 5.34, 8.51], [4.08, 5.35, 8.5], [6.76, 8.92, 9.57], [1.34, 2.96, 9.56], [4.06, 8.98, 9.62], [1.37, 8.99, 9.62], [1.43, 6.53, 10.88], [-1.45, 6.54, 10.96], [4.05, 6.46, 10.94], [6.81, 6.49, 11.03], [-1.53, 4.24, 11.84], [1.49, 4.23, 11.96], [2.62, 9.95, 12.36], [4.06, 7.99, 12.97], [1.4, 7.95, 13.01], [6.77, 6.68, 15.1], [1.29, 2.09, 13.15], [4.18, 10.35, 14.12], [-1.11, 4.22, 14.16], [3.78, 4.28, 14.18], [1.4, 6.39, 15.21], [-1.35, 6.58, 15.28], [1.36, 3.03, 16.46], [4.01, 9.02, 16.52], [1.38, 9.03, 16.58], [6.7, 9.01, 16.58], [4.06, 5.42, 17.67], [6.7, 5.44, 17.67], [1.32, 5.43, 17.76], [-1.4, 5.44, 17.77], [1.33, 7.83, 18.89], [1.33, 1.83, 18.85], [4.01, 7.82, 18.88], [6.7, 7.84, 18.86], [-1.37, 4.28, 20.12], [4.01, 10.28, 20.14], [1.34, 4.27, 20.14], [4.02, 4.26, 20.14], [6.71, 6.68, 21.29], [4.04, 6.66, 21.3], [-1.36, 6.72, 21.34], [1.31, 6.7, 21.37], [-1.38, 3.1, 22.41], [4.05, 9.08, 22.43], [1.3, 3.08, 22.5], [4.04, 3.05, 22.5], [12.06, 11.66, 2.29], [9.45, 11.47, 2.31], [6.68, 11.5, 2.36], [14.8, 11.5, 2.42], [12.1, 15.04, 3.6], [9.42, 9.03, 3.65], [12.09, 9.05, 3.69], [6.76, 9.04, 3.74], [9.41, 12.65, 4.84], [6.77, 12.63, 4.84], [12.11, 12.63, 4.88], [14.85, 12.62, 4.9], [12.11, 10.24, 5.99], [12.13, 16.23, 6.0], [9.46, 10.24, 6.0], [6.76, 10.22, 6.01], [14.83, 13.78, 7.26], [9.46, 7.78, 7.27], [12.12, 13.8, 7.28], [9.44, 13.82, 7.3], [6.76, 11.37, 8.44], [9.43, 11.4, 8.44], [14.81, 11.35, 8.47], [12.15, 11.38, 8.5], [14.85, 14.97, 9.55], [9.44, 8.98, 9.57], [12.15, 14.99, 9.64], [9.42, 15.02, 9.65], [9.47, 12.55, 10.9], [6.65, 12.49, 10.95], [12.1, 12.48, 10.94], [14.9, 12.43, 10.96], [6.55, 10.17, 11.87], [9.57, 10.22, 11.95], [10.72, 16.01, 12.36], [12.08, 14.02, 12.97], [9.45, 14.02, 12.98], [14.95, 13.98, 13.03], [9.47, 8.03, 13.15], [12.28, 16.4, 14.11], [6.94, 10.16, 14.16], [11.84, 10.31, 14.16], [9.48, 12.4, 15.14], [12.08, 12.63, 15.17], [14.85, 12.6, 15.21], [6.73, 12.54, 15.25], [9.44, 9.04, 16.46], [12.13, 15.05, 16.52], [9.45, 15.03, 16.56], [14.78, 15.04, 16.6], [12.12, 11.44, 17.7], [14.77, 11.45, 17.69], [9.42, 11.46, 17.74], [6.7, 11.46, 17.76], [9.43, 13.84, 18.84], [9.41, 7.85, 18.86], [12.08, 13.84, 18.86], [14.79, 13.85, 18.87], [6.71, 10.31, 20.11], [12.09, 16.31, 20.13], [9.41, 10.29, 20.15], [12.1, 10.27, 20.16], [14.78, 12.7, 21.29], [12.11, 12.69, 21.3], [6.73, 12.74, 21.33], [9.38, 12.72, 21.36], [6.7, 9.12, 22.41], [12.12, 15.1, 22.42], [9.38, 9.11, 22.5], [12.12, 9.07, 22.52], [4.04, 6.62, 15.18]], "top_of_the_easiest_route_A": [[2.7, 5.97, 0.09], [7.93, 6.08, 0.41], [4.0, 7.81, 1.36], [-0.06, 3.63, 1.92], [2.58, 9.78, 1.99], [2.78, 9.78, 24.13], [-0.1, 3.77, 24.14], [10.78, 11.99, 0.09], [16.01, 12.1, 0.41], [12.08, 13.83, 1.36], [8.02, 9.65, 1.92], [10.65, 15.8, 1.99], [10.86, 15.8, 24.13], [7.97, 9.79, 24.14], [1.38, 4.05, 0.1], [4.01, 4.06, 0.12], [-1.51, 4.12, 0.16], [4.1, 9.95, 0.28], [1.2, 1.73, 1.26], [6.46, 7.84, 1.29], [1.62, 7.74, 1.3], [3.99, 5.5, 23.76], [6.82, 5.53, 23.78], [1.36, 5.6, 23.8], [-1.44, 5.64, 23.81], [6.92, 7.82, 24.72], [3.88, 7.79, 24.83], [2.76, 2.06, 25.24], [9.46, 10.07, 0.1], [12.09, 10.08, 0.12], [6.57, 10.14, 0.16], [12.18, 15.97, 0.28], [9.27, 7.75, 1.26], [14.54, 13.86, 1.29], [9.7, 13.76, 1.3], [12.07, 11.52, 23.76], [14.9, 11.56, 23.78], [9.44, 11.62, 23.8], [6.64, 11.66, 23.81], [15.0, 13.84, 24.72], [11.96, 13.81, 24.83], [10.84, 8.08, 25.24], [0.01, 7.23, 3.01], [5.46, 7.24, 3.21], [2.66, 4.87, 4.13], [5.4, 10.86, 4.19], [2.68, 8.41, 5.48], [0.06, 2.37, 5.5], [0.02, 5.99, 6.61], [5.38, 5.98, 6.63], [5.41, 9.61, 7.75], [2.71, 3.58, 7.73], [0.04, 1.1, 9.09], [2.68, 7.14, 9.04], [0.04, 4.75, 10.18], [5.34, 4.69, 10.15], [2.7, 2.36, 11.29], [5.44, 8.3, 11.26], [2.7, 5.97, 12.84], [-2.65, 5.96, 13.46], [1.31, 4.22, 14.24], [5.42, 8.43, 14.8], [2.77, 2.24, 14.87], [5.3, 4.8, 15.89], [-0.05, 4.8, 16.14], [2.72, 7.17, 17.04], [-0.01, 1.16, 17.08], [2.69, 3.61, 18.39], [5.32, 9.65, 18.37], [5.36, 6.04, 19.51], [0.0, 6.07, 19.57], [-0.04, 2.44, 20.63], [2.68, 8.44, 20.64], [5.37, 10.94, 21.9], [2.68, 4.9, 21.95], [5.38, 7.29, 23.11], [-0.04, 7.33, 23.14], [8.09, 13.25, 3.01], [13.54, 13.26, 3.22], [10.74, 10.89, 4.16], [13.48, 16.88, 4.2], [10.77, 14.43, 5.48], [8.14, 8.41, 5.47], [8.09, 12.01, 6.64], [13.48, 12.0, 6.69], [13.5, 15.61, 7.75], [10.8, 9.63, 7.78], [8.12, 7.18, 8.95], [10.79, 13.16, 9.07], [8.1, 10.81, 10.26], [13.5, 10.73, 10.28], [10.69, 8.3, 11.27], [13.53, 14.24, 11.27], [10.76, 12.1, 12.96], [5.56, 12.0, 13.18], [9.46, 10.21, 14.23], [13.58, 14.31, 14.86], [10.9, 8.24, 14.86], [13.45, 10.81, 15.89], [7.99, 10.8, 16.07], [10.78, 13.17, 17.03], [8.05, 7.2, 17.12], [10.77, 9.65, 18.36], [13.4, 15.68, 18.38], [13.44, 12.07, 19.51], [8.08, 12.08, 19.55], [8.05, 8.47, 20.65], [10.76, 14.46, 20.64], [13.46, 16.96, 21.91], [10.76, 10.92, 21.95], [13.45, 13.31, 23.11], [8.04, 13.35, 23.14], [3.99, 5.64, 2.29], [1.37, 5.44, 2.3], [-1.4, 5.47, 2.36], [6.72, 5.47, 2.42], [4.02, 9.02, 3.59], [1.34, 3.0, 3.65], [4.01, 3.03, 3.69], [-1.32, 3.02, 3.74], [1.34, 6.63, 4.82], [-1.32, 6.61, 4.82], [4.03, 6.61, 4.86], [6.77, 6.61, 4.89], [4.03, 4.22, 5.96], [4.05, 10.22, 5.99], [1.37, 4.22, 5.98], [-1.32, 4.2, 6.0], [6.74, 7.77, 7.23], [1.37, 1.74, 7.28], [4.05, 7.78, 7.26], [1.35, 7.8, 7.27], [-1.33, 5.37, 8.42], [1.36, 5.37, 8.39], [6.75, 5.37, 8.49], [4.06, 5.37, 8.42], [6.77, 8.93, 9.56], [1.36, 2.97, 9.56], [4.07, 8.97, 9.61], [1.34, 9.0, 9.64], [1.35, 6.56, 10.84], [-1.44, 6.56, 10.81], [4.09, 6.53, 10.81], [1.36, 4.24, 11.96], [2.63, 9.95, 12.39], [4.02, 7.94, 12.98], [1.39, 7.93, 12.99], [6.82, 7.83, 12.99], [1.28, 2.07, 13.14], [4.21, 10.32, 14.12], [-1.19, 4.2, 14.28], [3.73, 4.29, 14.29], [1.41, 6.37, 15.17], [4.03, 6.62, 15.23], [6.75, 6.52, 15.26], [-1.36, 6.55, 15.34], [1.35, 3.01, 16.5], [4.04, 9.03, 16.53], [1.36, 9.01, 16.57], [6.7, 8.99, 16.6], [4.03, 5.39, 17.72], [6.68, 5.4, 17.67], [1.36, 5.43, 17.78], [-1.39, 5.44, 17.8], [1.35, 7.82, 18.87], [1.33, 1.81, 18.88], [4.01, 7.81, 18.88], [6.7, 7.84, 18.9], [-1.37, 4.28, 20.12], [4.0, 10.28, 20.14], [1.34, 4.26, 20.16], [4.02, 4.24, 20.17], [6.71, 6.67, 21.3], [4.03, 6.66, 21.31], [-1.35, 6.72, 21.35], [1.32, 6.69, 21.38], [-1.38, 3.09, 22.41], [4.05, 9.07, 22.43], [1.3, 3.08, 22.51], [4.04, 3.05, 22.51], [12.06, 11.66, 2.29], [9.45, 11.46, 2.31], [6.68, 11.49, 2.36], [14.8, 11.5, 2.42], [12.1, 15.04, 3.6], [9.43, 9.04, 3.64], [12.09, 9.05, 3.69], [6.75, 9.04, 3.72], [9.41, 12.65, 4.83], [6.77, 12.63, 4.83], [12.12, 12.63, 4.89], [14.85, 12.62, 4.91], [12.12, 10.25, 6.0], [12.13, 16.24, 6.02], [9.45, 10.24, 6.0], [6.76, 10.22, 6.0], [14.85, 13.78, 7.28], [9.47, 7.8, 7.23], [12.13, 13.8, 7.28], [9.45, 13.79, 7.26], [6.76, 11.37, 8.44], [9.43, 11.4, 8.44], [14.82, 11.36, 8.49], [12.16, 11.38, 8.51], [14.83, 14.97, 9.58], [9.41, 8.99, 9.57], [12.16, 15.01, 9.64], [9.44, 14.99, 9.54], [9.5, 12.58, 10.91], [6.7, 12.58, 10.95], [12.09, 12.46, 10.96], [14.91, 12.4, 10.98], [6.54, 10.22, 11.82], [9.59, 10.26, 11.97], [9.48, 16.28, 11.92], [12.09, 14.1, 13.07], [9.51, 14.03, 13.07], [14.93, 13.97, 13.05], [9.36, 8.06, 13.15], [11.77, 16.47, 13.02], [7.03, 10.12, 14.12], [11.83, 10.31, 14.17], [9.47, 12.4, 15.18], [12.09, 12.61, 15.19], [14.91, 12.54, 15.23], [6.72, 12.54, 15.28], [9.44, 9.02, 16.46], [12.12, 15.06, 16.46], [9.44, 15.01, 16.59], [14.78, 15.04, 16.62], [12.13, 11.43, 17.7], [14.77, 11.44, 17.7], [9.41, 11.44, 17.74], [6.7, 11.44, 17.77], [9.44, 13.82, 18.87], [9.41, 7.85, 18.89], [12.08, 13.84, 18.85], [14.78, 13.85, 18.88], [6.71, 10.29, 20.12], [12.09, 16.3, 20.14], [9.42, 10.28, 20.15], [12.09, 10.27, 20.16], [14.78, 12.7, 21.3], [12.11, 12.68, 21.31], [6.73, 12.74, 21.34], [9.39, 12.71, 21.37], [6.7, 9.12, 22.42], [12.13, 15.1, 22.43], [9.38, 9.11, 22.51], [12.12, 9.07, 22.51], [-1.73, 4.32, 11.85]]}, "run_times": ["search for forms and paths on the learned potential PET-MAD, 2 runs (251 atoms): 100 to 18,661 s each on 16 vCPUs (AMD EPYC, AMD EPYC 9755).", "r²SCAN relaxations of forms, paths and saddles in the DFT code, 28 runs (251 atoms): 12 to 126 s each on one H100.", "force constants on the learned potential PET-MAD, from which DFT's optimiser starts, 24 runs (251 atoms): 84 to 932 s each on 8 vCPUs (AMD EPYC, AMD EPYC 9755, Intel Xeon).", "search for forms and paths on the learned potential PET-MAD, 16 runs (95 to 251 atoms): 4 to 2,293 s each on 8 vCPUs (AMD EPYC, AMD EPYC 9755, Intel Xeon).", "r²SCAN single point, with a search for lower electronic states, in the DFT code, 11 runs (251 atoms): 58 to 68 s each on one H100.", "PBEsol stresses of the perfect crystal, for its lattice, in the DFT code (3 atoms): 6 s on 16 vCPUs (AMD EPYC).", "PBEsol single point, with a search for lower electronic states, in the DFT code, 4 runs (251 atoms): 29 to 46 s each on one H100.", "RPBE stresses of the perfect crystal, for its lattice, in the DFT code (3 atoms): 6 s on 16 vCPUs (AMD EPYC).", "RPBE single point, with a search for lower electronic states, in the DFT code, 4 runs (251 atoms): 30 to 40 s each on one H100.", "r²SCAN single point, with a search for lower electronic states, in the DFT code (252 atoms): 59 s on one H200.", "PBEsol single point, with a search for lower electronic states, in the DFT code (252 atoms): 736 s on 16 vCPUs (AMD EPYC).", "RPBE single point, with a search for lower electronic states, in the DFT code (252 atoms): 974 s on 16 vCPUs (AMD EPYC).", "r²SCAN relaxations of forms, paths and saddles in the DFT code, 6 runs (95 atoms): 128 to 312 s each on 8 vCPUs (AMD EPYC 9755, Intel Xeon 6975P-C).", "r²SCAN single point, with a search for lower electronic states, in the DFT code, 8 runs (95 to 96 atoms): 455 to 604 s each on 8 vCPUs (AMD EPYC, AMD EPYC 9755, Intel Xeon).", "PBEsol single point, with a search for lower electronic states, in the DFT code, 4 runs (95 to 96 atoms): 166 to 271 s each on 8 vCPUs (AMD EPYC, AMD EPYC 9755).", "RPBE single point, with a search for lower electronic states, in the DFT code, 4 runs (95 to 96 atoms): 197 to 240 s each on 8 vCPUs (AMD EPYC, AMD EPYC 9755)."]}